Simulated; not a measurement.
{"formula": "Ba2RuO2Se2", "space_group": "C2/m", "property": "lattice thermal conductivity", "of": {"temperature_K": 600}, "method": {"name": "the phonons' Boltzmann equation with three-phonon, four-phonon and isotope scattering but none by spins, and wave-like tunnelling between branches, on forces from r²SCAN", "program": "The DFT code, phono3py 4.13 and FourPhonon 1.3, with our own scripts for the force constants", "known_error": "In our test of r²SCAN near 300 K on 44 crystals that are bonded in three dimensions, it lay typically 13% above single crystals' measured values and 50% above polycrystals', and one in ten was off by a factor of 2. None of those was a metal or a magnet, or held hydrogen."}, "notes": ["The crystal is taken as perfectly ordered, and any mixing of its elements on one kind of site, as in a solid solution, would usually lower the conductivity, and greatly if their masses differ widely.", "The conductivity is a mean over directions, for the perfect lattice as it is at 0 K, whether or not that survives to this temperature.", "The force constants were fitted to the forces in 100 randomly displaced supercells, with Born charges found by perturbation theory with PBEsol+U, on the crystal as relaxed in that, with a U of 3.5 eV on Ru.", "The strongest bonds set the cubic forces' share, which says little of a loosely held atom.", "The carriers' medians are weighted by the heat that each mode carries, and that of the free path needn't be the product of the other two. These medians follow whichever modes still carry the heat, so more scattering can raise them.", "The carriers' speed along a direction is only its part that way, and the figures that name no direction are of the mean.", "Branches are counted from the lowest at each wavevector.", "The phonons' mesh has 1,530 wavevectors, and a listed mode's share of the heat is that of all its equivalent wavevectors together. The modes nearest Γ also stand for the longer waves that the mesh misses, so their shares, and those of the lowest frequencies, depend on the mesh.", "Tunnelling between branches is in the conductivity, and is left out of the shares of the heat and of the medians.", "The heat capacity and the diffusivity too are the vibrations' alone.", "Wavevectors q are in the reciprocal axes of the conventional cell.", "The remaining notes are on the crystal's structure and ground state.", "r²SCAN can choose the wrong magnetic order, or give one to a crystal that really has none."], "caution": "Some of these results are doubtful; see the notes after them.", "values": {"conductivity_W_per_m_K": 2.2, "conductivity_by_axis_W_per_m_K": {"a": 2.6, "b": 2.8, "c": 1.5}, "principal_conductivities_W_per_m_K": [1.2, 2.6, 2.8], "isotopically_pure_conductivity_W_per_m_K": 2.2, "conductivity_in_100_nm_grains_W_per_m_K": 1.7, "conductivity_by_axis_within_one_100_nm_grain_W_per_m_K": {"a": 2.1, "b": 2.4, "c": 1.0}, "frequency_below_which_heat_is_carried_in_100_nm_grains_cm-1": {"50%": 59, "90%": 332}, "percent_of_heat_by_the_lowest_three_branches_in_100_nm_grains": 64, "lattice_thermal_diffusivity_mm2_per_s": 1.2, "isochoric_heat_capacity_MJ_per_m3_K": 1.81, "heat_carriers": {"median_free_path_nm": 11, "median_speed_km_per_s": 2.0, "median_lifetime_ps": 5.5, "percent_of_heat_capacity_that_carries_half_the_heat": 2.0}, "heat_carriers_along_the_best_direction": {"median_speed_km_per_s": 1.4, "median_lifetime_ps": 4.1, "percent_of_heat_capacity_that_carries_half_the_heat": 2.9}, "heat_carriers_along_the_worst_direction": {"median_speed_km_per_s": 1.4, "median_lifetime_ps": 16, "percent_of_heat_capacity_that_carries_half_the_heat": 0.15}, "frequency_below_which_heat_is_carried_cm-1": {"50%": 50, "90%": 168}, "percent_of_heat_by_frequency_cm-1": {"0 to 50": 50, "50 to 100": 29, "100 to 150": 10, "150 to 200": 1, "200 to 250": 0, "250 to 300": 0, "300 to 350": 3, "350 to 400": 1, "400 to 450": 0, "450 to 500": 0, "over 500": 5}, "percent_of_heat_by_branch": {"1": 20, "2": 27, "3": 24, "4": 3, "5": 3, "6": 3, "7 to 21": 19}, "modes_that_carry_the_most_heat": [{"branch": 2, "at": "q = (0, 0, 1/9)", "equivalent_wavevectors": 2, "frequency_cm-1": 12, "speed_km_per_s": 2.0, "lifetime_ps": 330, "percent_of_heat": 4.6}, {"branch": 3, "at": "q = (1/5, 0, 0)", "equivalent_wavevectors": 2, "frequency_cm-1": 27, "speed_km_per_s": 4.3, "lifetime_ps": 36, "percent_of_heat": 2.3}, {"branch": 3, "at": "q = (1/5, 0, −1/9)", "equivalent_wavevectors": 2, "frequency_cm-1": 26, "speed_km_per_s": 4.3, "lifetime_ps": 33, "percent_of_heat": 2.0}, {"branch": 3, "at": "q = (1/5, 1/17, −1/9)", "equivalent_wavevectors": 4, "frequency_cm-1": 32, "speed_km_per_s": 4.0, "lifetime_ps": 19, "percent_of_heat": 1.7}, {"branch": 3, "at": "q = (0, 1/17, 0)", "equivalent_wavevectors": 2, "frequency_cm-1": 21, "speed_km_per_s": 4.2, "lifetime_ps": 31, "percent_of_heat": 1.5}, {"branch": 2, "at": "q = (0, 1/17, 1/9)", "equivalent_wavevectors": 4, "frequency_cm-1": 17, "speed_km_per_s": 2.1, "lifetime_ps": 59, "percent_of_heat": 1.5}, {"branch": 3, "at": "q = (1/5, 1/17, 0)", "equivalent_wavevectors": 4, "frequency_cm-1": 33, "speed_km_per_s": 4.1, "lifetime_ps": 14, "percent_of_heat": 1.2}, {"branch": 1, "at": "q = (0, 1/17, 1/9)", "equivalent_wavevectors": 4, "frequency_cm-1": 14, "speed_km_per_s": 1.9, "lifetime_ps": 61, "percent_of_heat": 1.1}], "heat_capacity_weighted_anharmonic_linewidth_percent_of_frequency": 3.6, "cubic_forces_at_classical_thermal_displacements_percent_of_harmonic": 30, "four_phonon_percent_of_heat_carrying_phonons_scattering": 13, "tunnelling_percent_of_conductivity": 6}, "structure": {"cell": {"a": 12.358, "b": 4.033, "c": 7.229, "beta": 120.27}, "sites": [["Ba", "4i", 0.19, 0, 0.727], ["Ru", "2a", 0, 0, 0], ["O", "4i", 0.1737, 0, 0.0769], ["Se", "4i", 0.46, 0, 0.7372]], "relaxed_in": "r²SCAN", "starting_structure": "a calculated one from the Alexandria database"}, "ground_state": {"method": "r²SCAN", "program": "dft", "energy_above_hull_meV_per_atom": 57, "magnetic_order": "antiferromagnetic"}, "notes_on_the_results": {"notes": ["The direction of the lowest principal value lies 4° from the normal to a and b.", "The forces are those of the antiferromagnetic state that was calculated, at 0 K. Its spins then have less symmetry than the crystal, so the fit averages the force constants over their domains, and misses the harmonic forces by 1.4%. Heat that the spins carry is left out, and so is their scattering of phonons. That scattering would lower the lattice's part, above all where the spins are disordered. In our test at 300 K, MnF₂, MnO and MnTe, and NiO and Fe₂O₃ with a U, came out at 0.7 to 1.4 times their measured conductivities, but Cr₂O₃ at 3.4 times.", "The conductivity would be 17% higher without four-phonon scattering, and 3% lower in the relaxation-time approximation.", "Our own correction for the longest sound waves, which phono3py's mesh samples poorly, gives 10% of the conductivity.", "The grains' walls are taken to scatter every phonon. The conductivity in grains includes 0.14 W/(m K) of tunnelling, which was calculated again with the walls' scattering added to the modes' widths. The values by axis within one grain include tunnelling.", "Tunnelling isn't calculated again for the mean values without four-phonon scattering and with one isotope of each element, but is held at 0.14 W/(m K).", "By the fitted force constants, the lowest optical mode at Γ is 81 cm⁻¹, moving the atoms mostly along b, with 98% of its kinetic energy on Ba; and the lowest mode of the waves that double the cell, at q = (0, 0, 1/2), is 37 cm⁻¹, moving the atoms mostly along b, with 53% of its kinetic energy on Ba, 23% on Se and 19% on Ru. Under 40 cm⁻¹ the fit can be off by tens of cm⁻¹, and can hide a weak instability. A mode can be low because its atoms are heavy, so these shares needn't show which atom is held most loosely.", "A separate calculation of its harmonic spectrum, by frozen waves, found no imaginary mode at its own wavevectors.", "The remaining notes are on the crystal's structure and ground state.", "Without a U, the gap in r²SCAN of a compound with moments on an open d shell can be several times too narrow.", "The ground state leaves out spin–orbit coupling, which is strong on Ru, and can change or remove the moments, and with them the order and any gap."]}, "run_times": {"this_property": ["Drawing of randomly displaced supercells: 1 s on 4 vCPUs (AMD EPYC).", "r²SCAN single point, 104 runs (spin-polarised): from 7 s (42 atoms, 6 k-points) to 2.3 min (70 atoms, 2×2×2 k-mesh) on 16 vCPUs, summing to 56 min.", "PBEsol+U single point, 4 runs (14 atoms, spin-polarised): from 10 s (3×3×3 k-mesh, light settings) to 19 s (36 k-points) on 4 vCPUs (Intel Xeon), summing to 58 s.", "PBEsol+U single point (14 atoms, 150 k-points, spin-polarised): 16 s on 16 vCPUs (Intel Xeon).", "PBEsol+U search for the lowest filling of the orbitals, 2 runs (14 atoms, 12 k-points, spin-polarised, light settings): 9 to 17 s each on 4 vCPUs (Intel Xeon).", "PBEsol+U relaxation (14 atoms, 36 k-points, spin-polarised, 6 steps): 26 s on 16 vCPUs (Intel Xeon).", "PBEsol+U single point with band energies, 3 runs (14 atoms, 150 k-points, spin-polarised): from 14 s (bands at 59 k-points) to 21 s (bands at 249 k-points) on 16 vCPUs, summing to 53 s.", "PBEsol+U DFPT permittivity and Born charges with their ground state (14 atoms, 80 k-points, further k-points of its own for the field's response, spin-polarised): 2.4 min on 16 vCPUs (Intel Xeon).", "phono3py and FourPhonon, phonon Boltzmann transport with three-phonon scattering and randomly sampled four-phonon processes, after a fit of force constants to given forces (7 atoms, 1,530 three-phonon q-points): 4.5 min on 16 vCPUs (AMD EPYC).", "Together these used 17 vCPU-hours."]}}